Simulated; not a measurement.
{"series": "Si3H8* → SiH3SiHSiH3* + H* on C54-TiSi₂(111)", "what_changes": "the layer that covers the face", "about": "These values are gathered from the members' own records, and the series may have further members that aren't given here. A pair of members is compared in the methods that have both. The methods disagree on it if two put it in opposite orders, each by more than any stated margin, and it's otherwise too close to tell if one is within that margin. Signs are counted likewise. A percentage is null where the mean size is within the margin. Agreement between methods doesn't show that they're right.", "quantities": [{"quantity": "the top above the free molecule, in eV", "methods_and_checks": ["Plane-wave PAW DFT. rev-vdW-DF2 made the structures and vibrations, from starts that learned potentials proposed, and r²SCAN+rVV10, optB88-vdW and RPBE are single points on those structures. optB88-vdW is close kin to rev-vdW-DF2, so their agreement shows little. RPBE has no dispersion, so it binds large fragments too weakly, to the slab and to each other. A star marks what is adsorbed. Energies are electronic, with no zero-point energy unless they say so. PET-MAD ran with D3 dispersion. A covered cell keeps its whole layer, and no barrier to getting through that is counted. Against 15 barriers of small molecules on Ru, Rh, Ir and NiAl, derived from measurements (three are those of functionals that match molecular beams, one of them RPBE), the mean absolute error was 0.41 eV (46% of the mean size) in rev-vdW-DF2, 0.50 (55%) in r²SCAN+rVV10, 0.35 (39%) in optB88-vdW and 0.16 (18%) in RPBE. On average rev-vdW-DF2 put the 7 from the gas 0.56 eV (77%) too low, the 5 splittings on the surface 0.29 eV (31%) too low and the 3 recombinations 0.28 eV (22%) too high. In rev-vdW-DF2, 29 differences between them of over 0.2 eV (0.87 on average) were 58% off, and 86% had the right sign. So rev-vdW-DF2 missed our pass mark (0.2 eV and 25%, with differences under 50% off and 85% right in sign). RPBE met it. Trends between faces are barely tested. No measured case had a halogen, a precursor or a large ligand, or was on Mo or a silicide. That check is of clean faces. Among spectators only two values were checked, water's binding among O on Ru and CO's barrier to burning among O on Rh (with 0.44 of a layer, against the measured 0.5), and the mean absolute error was 0.18 eV (20% of the mean size) in rev-vdW-DF2, 0.33 (37%) in r²SCAN+rVV10, 0.18 (21%) in optB88-vdW and 0.27 (30%) in RPBE. These are too few for a pass."], "members": [{"member": "none", "note": "The Si–H distance is already 1.94 Å in the minimum before this saddle, which is past what counts as a bond.", "rev-vdW-DF2": -0.74, "optB88-vdW": -0.71, "RPBE": 0.25}, {"member": "C6H6*, 3 in the cell, or 1.7 a nm² (C6H6 is benzene, C6H6)", "note": "On the lowest proposed path DFT couldn't converge this step's saddle, so the barrier is only an estimate, which may be too high or too low. Its own record lists doubts.", "r²SCAN+rVV10": -0.78, "optB88-vdW": -0.45, "RPBE": 0.71}, {"member": "N(CH3)2*, 5 in the cell, or 3.7 a nm²", "note": "Its own record lists doubts. ", "rev-vdW-DF2": 0.16, "r²SCAN+rVV10": 0.13, "optB88-vdW": 0.07, "RPBE": 1.8}, {"member": "(Cp)*, 7 in the cell, or 3.9 a nm² (Cp is cyclopentadienyl, C5H5)", "note": "Its own record lists doubts. ", "rev-vdW-DF2": 1.63, "r²SCAN+rVV10": 1.73, "optB88-vdW": 1.48, "RPBE": 2.95}, {"member": "CH3CH(CH3)O*, 6 in the cell, or 4.4 a nm²", "note": "Its own record lists doubts. ", "r²SCAN+rVV10": 1.5, "optB88-vdW": 1.72, "RPBE": 3.4}, {"member": "I*, 8 in the cell, or 5.9 a nm²", "note": "Its own record lists doubts. ", "r²SCAN+rVV10": 0.81, "optB88-vdW": 0.62, "RPBE": 2.24}, {"member": "Br*, 12 in the cell, or 8.8 a nm²", "note": "Its own record lists doubts. ", "r²SCAN+rVV10": 1.07, "optB88-vdW": 0.96, "RPBE": 2.74}, {"member": "Si*, 12 in the cell, or 8.8 a nm²", "note": "Its own record lists doubts.", "rev-vdW-DF2": 0.29, "r²SCAN+rVV10": 0.34, "optB88-vdW": 0.25, "RPBE": 1.24}, {"member": "Cl*, 14 in the cell, or 10.3 a nm²", "note": "Its own record lists doubts. ", "r²SCAN+rVV10": 1.2, "optB88-vdW": 0.9, "RPBE": 2.38}, {"member": "F*, 21 in the cell, or 15.4 a nm²", "note": "Its own record lists doubts. ", "r²SCAN+rVV10": 0.96, "optB88-vdW": 0.89, "RPBE": 2.17}]}]}